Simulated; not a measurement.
{"formula": "CuHg2BS4", "space_group": "I-4", "property": "quasiparticle band gap", "method": {"name": "G₀W₀ from r²SCAN with the DFT code's correction for the incomplete basis, without phonons or spin–orbit coupling, but for the values that name the coupling", "program": "The DFT code, with the basis correction from", "known_error": "In our tests on 40 compounds of Cu, G₀W₀ from r²SCAN with the basis correction and the self-energy's diagonal alone missed 26 measured band gaps by 0.3 eV on average (by 14% in the median) and by 0.8 at worst, and was too wide in 6 and too narrow in 20. It lay from 0.19 eV below to 0.78 eV above the 14 measured optical gaps, which excitons can lower, and differed from them by 7% in the median. Spin–orbit coupling was included in those tests."}, "notes": ["For the gap with spin–orbit coupling, each band edge is moved as the coupling moves it in r²SCAN."], "values": {"band_gap_eV": 1.1, "gap_type": "direct", "valence_top_at": "Γ", "conduction_bottom_at": "Γ", "least_direct_gap_eV": 1.1, "numerical_error_eV": 0.26, "quasiparticle_weight_at_valence_top": 0.68, "quasiparticle_weight_at_conduction_bottom": 0.74, "gap_between_the_same_states_in_r²SCAN_eV": 0.44, "gap_between_the_same_states_with_bare_exchange_eV": 8.6, "band_gap_with_spin_orbit_eV": 1.09, "least_direct_gap_with_spin_orbit_eV": 1.09}, "structure": {"cell": {"a": 5.493, "c": 10.195}, "sites": [["Cu", "2a", 0, 0, 0], ["Hg", "2b", 0, 0, 0.5], ["Hg", "2c", 0, 0.5, 0.25], ["B", "2d", 0, 0.5, 0.75], ["S", "8g", 0.1786, 0.2794, 0.8638]], "relaxed_in": "r²SCAN", "starting_structure": "a calculated one from the Alexandria database"}, "ground_state": {"method": "r²SCAN", "program": "dft", "energy_above_hull_meV_per_atom": 34, "band_gap_eV": 0.44, "band_gap_with_spin_orbit_eV": 0.43, "magnetic_order": "none"}, "notes_on_the_results": {"notes": ["On 75 k-points, with the screening and the empty bands cut off at 100 eV, G₀W₀'s gap is an unconverged 0.71 eV between the final edge states. Extrapolating the mesh, from 32 and 75 points, changes that by +0.07 eV. The DFT code's own correction for the incomplete basis, taken from two further runs on that finer mesh, one without it and one with it and with the program's own choice of bands and screening cutoff, changes it by +0.32 eV. The numerical error is about ±0.26 eV, mostly from the basis. The basis's share of that error isn't measured for this crystal, but is taken as 40% of the correction, and at least 0.25 eV.", "The compact d levels of Cu converge very slowly with the basis in GW, so where they form a band edge, the gap rests on the DFT code's correction for that basis, and may be off by a few tenths of an eV.", "Spin–orbit coupling changes r²SCAN's gap by under 0.02 eV.", "With the coupling, r²SCAN's least direct gap is 0.43 eV. Its bands are taken not to be inverted, since the states on the gap's two sides don't exchange their weights on the elements.", "As is usual, this G₀W₀ takes only the self-energy's diagonal, and linearises the quasiparticle equation. The weights Z are from the runs without the basis correction.", "The DFT code gives the quasiparticle levels and their correction for the basis, and our own scripts extrapolate them in k-points and interpolate them onto a denser mesh of k-points."]}, "run_times": {"this_property": ["G₀W₀@r²SCAN quasiparticle energies with their ground state (8 atoms, 32 k-points, 392 bands, 100 eV screening cutoff): 23 s on 4 vCPUs (AMD EPYC).", "G₀W₀@r²SCAN quasiparticle energies with their ground state (8 atoms, 75 k-points, 392 bands, 100 eV screening cutoff): 14 s on 16 vCPUs (AMD EPYC).", "r²SCAN single point with band energies, 2 runs (8 atoms): 9 s (5×5×5 k-mesh, bands at 9 k-points) and 11 s (144 k-points, bands at 12 k-points) on 4 vCPUs (AMD EPYC).", "G₀W₀@r²SCAN quasiparticle energies without the basis correction, with their ground state (8 atoms, 75 k-points, 392 bands, 100 eV screening cutoff): 3.6 min on 4 vCPUs (Intel Xeon).", "G₀W₀@r²SCAN quasiparticle energies with the basis correction, with their ground state (8 atoms, 75 k-points, 249 bands, 100 eV screening cutoff): 2.7 min on 4 vCPUs (Intel Xeon).", "r²SCAN+SOC single point with band energies, 2 runs (8 atoms, 5×5×5 k-mesh): 8 s (bands at 9 k-points) and 9 s (with a search for the band edges over many further k-points) on 16 vCPUs (AMD EPYC).", "Together these used 36 vCPU-minutes."]}}